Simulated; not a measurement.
{"formula": "LiCrGe2O6", "space_group": "P2_1/c", "property": "relaxed structure and ground state", "method": {"name": "rVV10", "program": "VASP 6.6.1", "in_general": "The crystal is relaxed with density functional theory in VASP, a plane-wave PAW code, using rVV10, a nonlocal van der Waals functional, with spin. DFT starts from a learned potential's guess (PET-MAD or PET-OMat) where that lies near the starting structure, and from the starting structure too where the guess goes far. A few collinear magnetic orders are tried wherever a moment survives, and the relaxation keeps the starting symmetry unless such an order lowers it. All this is at 0 K, for perfectly ordered crystals, without zero-point energy, spin–orbit coupling or a Hubbard U. VASP gives the energies, forces and stresses, and our own optimiser moves the atoms and the cell, with the stress corrected for the finite cutoff.", "caveats": ["This functional's exchange is a GGA's, which makes a magnetic insulator's gap far too narrow, or closes it. In our test rev-vdW-DF2 gave NiCl₂ 1.0 eV, where HSE06 gave 4.2."]}, "notes": ["This functional's exchange is a GGA's, which makes a magnetic insulator's gap far too narrow, or closes it. In our test rev-vdW-DF2 gave NiCl₂ 1.0 eV, where HSE06 gave 4.2."], "values": {"volume_Å3_per_atom": 11.19, "density_g_per_cm3": 4.45, "formation_energy_eV_per_atom": -1.927, "band_gap_eV": 1.58, "least_direct_gap_eV": 1.58, "magnetic_order": "antiferromagnetic", "net_spin_moment_μB_per_formula_unit": 0.0, "largest_atomic_spin_moment_μB": 2.29}, "structure": {"cell": {"a": 9.692, "b": 8.799, "c": 5.392, "beta": 103.15}, "sites": [["Li", "4e", 0.2418, 0.0121, 0.459], ["Cr", "4e", 0.2486, 0.66, 0.456], ["Ge", "4e", 0.0549, 0.1579, 0.8291], ["Ge", "4e", 0.4531, 0.1548, 0.2268], ["O", "4e", 0.114, 0.1813, 0.1697], ["O", "4e", 0.1339, 0.5058, 0.2378], ["O", "4e", 0.1368, 0.6664, 0.7377], ["O", "4e", 0.3561, 0.6647, 0.1776], ["O", "4e", 0.3799, 0.2032, 0.496], ["O", "4e", 0.387, 0.5299, 0.6675]], "relaxed_in": "rVV10", "starting_structure": "a measured one from the Crystallography Open Database", "before_relaxation": {"space_group": "P2_1/c", "cell": {"a": 9.52, "b": 8.719, "c": 5.341, "beta": 103.15}, "sites": [["Li", "4e", 0.2429, 0.0141, 0.4639], ["Cr", "4e", 0.2487, 0.6599, 0.4614], ["Ge", "4e", 0.0542, 0.1584, 0.8246], ["Ge", "4e", 0.4532, 0.1556, 0.2266], ["O", "4e", 0.1129, 0.1891, 0.1577], ["O", "4e", 0.1308, 0.5072, 0.2447], ["O", "4e", 0.1359, 0.6679, 0.7409], ["O", "4e", 0.3573, 0.6675, 0.1841], ["O", "4e", 0.3824, 0.2094, 0.4903], ["O", "4e", 0.3858, 0.5259, 0.6688]]}}, "measured": ["Measured at 295 K: a = 9.520 Å, b = 8.719 Å, c = 5.341 Å and β = 103.15° (Redhammer et al., Acta Crystallographica C, 2008; COD 2016855). The relaxed volume is 3.7% larger. In the measured cell, the relaxed fractional coordinates put every atom within 0.10 Å of its measured place."], "notes_on_the_results": {"notes": ["Relaxed LiCrGe₂O₆: space group P2_1/c, 40 atoms in the primitive cell, 11.19 Å³ per atom, 4.45 g/cm³", "Neighbours: Li has 6 O at 2.02 to 2.37 Å [LiO₆ octahedron, uneven bonds, angles 74 to 114°]. Cr has 6 O at 1.93 to 2.08 Å [CrO₆ octahedron, angles 80 to 100°]. Ge1 and Ge2 have 4 O at 1.75 to 1.81 Å [GeO₄ tetrahedron, angles 100 to 118°]. O1 and O5 have 2 Ge at 1.79 to 1.81 Å (121 to 124° apart) and 1 Li at 2.13 to 2.30 Å. O2 has 1 Ge at 1.75 Å, 1 Cr at 1.97 Å and 1 Li at 2.02 Å. O3 and O4 have 1 Ge at 1.81 Å, 2 Cr at 2.01 to 2.08 Å and 1 Li at 2.09 to 2.11 Å. O6 has 1 Ge at 1.75 Å, 1 Cr at 1.93 Å (Ge–O–Cr 147°) and 1 Li at 2.37 Å. The shortest Li–Ge distance is 2.92 Å, Li–Cr 3.07 Å, Cr–Cr 3.13 Å, Ge–Ge 3.15 Å and Cr–Ge 3.26 Å.", "Formation energy: −1.927 eV per atom, from bcc Li (space group Im-3m), antiferromagnetic bcc Cr (space group Im-3m), Ge (space group Fd-3m) and O₂ molecules.", "Magnetism: antiferromagnetic, with no net moment. Spins are opposed in all of the Cr–Cr pairs at 3.13 Å. The spins form alternating (1 0 −1) layers, 2.6 Å apart. The moments within atomic spheres, whose radii are about 0.4 of each atom's shortest bond and so grow with it, are Cr ±2.29 μB.", "This is the lowest state found from 13 collinear starts. On the structure relaxed from parallel spins, rougher runs with fewer k-points give the states these energies in meV per Cr, by the share of Cr–Cr pairs that are opposed: this order (all at 3.15 Å, all at 5.54 Å and all at 5.68 Å), −5.9; all at 3.15 Å, none at 5.54 Å and all at 5.68 Å, −4.8; all at 3.15 Å, none at 5.54 Å and none at 5.68 Å, −4.3; all at 3.15 Å, all at 5.54 Å and none at 5.68 Å, −4.0; parallel, 0. With each relaxed and with the full k-points, this state lies 7.6 meV per Cr below parallel spins. The list leaves out further states, from −2.9 up.", "Band gap (rVV10): 1.58 eV, direct, at Γ. The valence bands are as high at the zone-boundary point k = (0.5, 0, −0.5), to within 0.01 eV. Here k is in the reciprocal axes of the conventional cell."]}, "run_times": {"this_calculation": ["VASP, rVV10 single point, 17 runs: from 2.4 min (40 atoms, 12 k-points, light settings) to 65 min (80 atoms, 6 k-points, spin-polarised, light settings) on 32 vCPUs, summing to 4.1 h.", "The learned potential PET-OMat, finite-difference Hessian to precondition DFT's relaxation, 3 runs (40 atoms): 13 to 26 s each on 4 vCPUs, summing to 57 s.", "VASP, rVV10 relaxation, 3 runs (40 atoms, 12 k-points, spin-polarised): from 16 min (4 steps) to 23 min (3 steps) on 32 vCPUs, summing to 57 min.", "VASP, rVV10 single point with band energies (40 atoms, 54 k-points, bands at 97 k-points, spin-polarised): 80 min on 32 vCPUs (AMD EPYC).", "Together these used 204 vCPU-hours."]}}